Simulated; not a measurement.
{"formula": "RbRu(NH3)6(ClO4)2Cl2", "space_group": "R-3", "property": "orbital make-up of the electronic states", "method": {"name": "r²SCAN+rVV10, with Löwdin's projections of the states", "program": "our DFT code", "known_error": "In our tests on 61 crystals, our DFT code and VASP agreed within 0.05 eV on a centre and 1 point on a share nine times in ten, but another choice of orbitals often changes a share by 10 to 60% of itself, and typically moves a centre by 0.1 eV, or by 0.3 for an early metal's d and 0.7 for a metal's p."}, "notes": ["Our DFT code projects the states on free atoms' orbitals, made orthogonal by Löwdin's method, and our own script averages over energy, so counts and shares are approximate.", "A shell's centre is the mean energy of the middle 80% of its filled states, over all its element's atoms, and its marks are the means around their 10% and 90% points. Its count includes its share of the bonds, so a formally empty shell has one too.", "What a shell has below the lowest energy that is counted, as in the 2s bands of N, O and F, is left out, so its count can be short.", "Energies are from the valence-band top, and states are counted down to −12 eV, or −17 for Rb 4p. A shell may have gaps between its marks, so its centre is a mean and needn't be a level. Weight in a distant band can pull a mark far out, and the centre too.", "The shares of the highest filled and the lowest empty state are means over any states that are degenerate with them. Those within 0.3 eV can differ, since a flatter band nearby can outweigh that state.", "The rest of the states lies in shells that aren't named, such as most elements' outer s, or in no orbital, as between the atoms. Most metals' empty p shells aren't projected on, so their neighbours' counts and shares take in part of that weight.", "These states are calculated without spin–orbit coupling, which would split Rb 4p.", "The remaining notes are on the crystal's structure and ground state.", "Without a U, the gap in r²SCAN+rVV10 of a compound with moments on an open d shell can be several times too narrow.", "r²SCAN+rVV10 can choose the wrong magnetic order, or give one to a crystal that really has none."], "caution": "The crystal's structure or ground state is in some doubt; see the notes after the results.", "values": {"filled_shells": {"Rb 4p": {"electrons_per_atom": 6.0, "centre_eV": -9.39, "lower_mark_eV": -9.7, "upper_mark_eV": -8.5}, "Ru 4d": {"electrons_per_atom": 6.4, "centre_eV": -1.7, "lower_mark_eV": -5.9, "upper_mark_eV": 0.0}, "O 2p": {"electrons_per_atom": 4.7, "centre_eV": -4.24, "lower_mark_eV": -9.0, "upper_mark_eV": -1.9}, "N 2p": {"electrons_per_atom": 4.3, "centre_eV": -6.41, "lower_mark_eV": -8.1, "upper_mark_eV": -3.3}, "H 1s": {"electrons_per_atom": 0.4, "centre_eV": -7.49, "lower_mark_eV": -8.4, "upper_mark_eV": -5.4}, "Cl 3p": {"electrons_per_atom": 3.5, "centre_eV": -2.88, "lower_mark_eV": -8.7, "upper_mark_eV": -1.9}}, "shares_within_0.3_eV_of_the_valence_band_top_percent": {"Ru 4d": 91, "H 1s": 4, "N 2p": 2, "Cl 3p": 1}, "shares_within_0.3_eV_of_the_conduction_band_bottom_percent": {"Ru 4d": 93, "H 1s": 5, "N 2p": 1, "Cl 3p": 1, "the rest": 1}, "shares_of_the_highest_filled_state_percent": {"Ru 4d": 91, "H 1s": 4, "N 2p": 3, "Cl 3p": 2}, "shares_of_the_lowest_empty_state_percent": {"Ru 4d": 94, "H 1s": 5, "N 2p": 1, "the rest": 1}, "other_spins_edge_below_the_valence_band_top_eV": 0.46, "other_spins_edge_above_the_conduction_band_bottom_eV": 2.89, "top_and_bottom_have_opposite_spins": false}, "structure": {"cell": {"a": 7.05, "c": 27.145}, "sites": [["Rb", "3a", 0, 0, 0], ["Ru", "3b", 0, 0, 0.5], ["O", "6c", 0, 0, 0.3681], ["O", "18f", 0.0853, 0.2216, 0.7034], ["N", "18f", 0.0479, 0.5499, 0.1234], ["H", "18f", -0.0065, 0.683, 0.4447], ["H", "18f", 0.0431, 0.4632, 0.0929], ["H", "18f", 0.0855, 0.5502, 0.8554], ["Cl", "6c", 0, 0, 0.1226], ["Cl", "6c", 0, 0, 0.3148]], "relaxed_in": "r²SCAN+rVV10", "starting_structure": "a measured one from the Crystallography Open Database"}, "ground_state": {"method": "r²SCAN+rVV10", "program": "our DFT code", "energy_above_hull_meV_per_atom": 399, "magnetic_order": "ferromagnetic", "kind_of_order_is_decided_in_this_method": false}, "notes_on_the_results": {"notes": ["The highest energy at which Rb 4p holds most of the states is −9.40 eV, and the next band begins 0.35 eV above that.", "The remaining notes are on the crystal's structure and ground state.", "The magnetic order is undecided, since the lowest states are too close to rank with confidence.", "The ground state leaves out spin–orbit coupling, which is strong on Ru, and can change or remove the moments, and with them the order and any gap."]}, "run_times": {"this_property": ["Our DFT code, r²SCAN+rVV10 single point with density of states (38 atoms, 5×5×5 k-mesh, 10×10×10 k-mesh for the density of states, spin-polarised): 1.9 min on 16 vCPUs (AMD EPYC)."]}}